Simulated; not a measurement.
{"formula": "Ca3Ag3Al8", "space_group": "Immm", "property": "relaxed structure and formation energy", "method": {"name": "r²SCAN", "program": "dft", "known_error": "On alloys and other crystals with few anions or none in our tests, it missed measured formation enthalpies by 0.05 eV per atom and volumes by 1.5% on average. Its competing phases and elements may have used any of our builds. Put on one zero, their energies agreed within 0.13 meV per atom in nine of ten, but about one magnetic run in fifty ended in another state."}, "notes": ["A learned potential took the relaxation's first steps, and DFT finished it. No distortion of lower symmetry was looked for, except any that an order of spins or orbitals brings, so the crystal may be unstable against one.", "The hull is built from a list of measured and predicted phases of these elements, in the same method. Most of those were relaxed by a learned potential and then loosely by DFT, which in a few left the potential's cell as it was.", "In our tests the cohesive energies of 22 transition metals missed by 0.4 eV per atom on average, and a compound carries its elements' errors in proportion.", "The states at the Fermi level are averaged over about 0.1 eV.", "A label such as Ca1 counts that element's sites, in the structure's order.", "The formation energy is relative to fcc Ca, fcc Ag and fcc Al.", "Our list of phases has no other structure of this formula, so none was compared."], "structure": {"cell": {"a": 4.401, "b": 10.127, "c": 12.664}, "sites": [["Ca", "2a", 0, 0, 0], ["Ca", "4i", 0, 0, 0.3045], ["Ag", "2d", 0.5, 0, 0.5], ["Ag", "4h", 0, 0.2035, 0.5], ["Al", "8l", 0, 0.2809, 0.1315], ["Al", "8l", 0, 0.3673, 0.3373]], "relaxed_in": "r²SCAN", "before_relaxation": {"source": "a calculated one from the Alexandria database", "space_group": "Immm", "cell": {"a": 4.448, "b": 10.087, "c": 12.75}, "sites": [["Ca", "2a", 0, 0, 0], ["Ca", "4i", 0, 0, 0.3021], ["Ag", "2d", 0.5, 0, 0.5], ["Ag", "4h", 0, 0.2026, 0.5], ["Al", "8l", 0, 0.2802, 0.1331], ["Al", "8l", 0, 0.3671, 0.3381]]}}, "values": {"formation_energy_eV_per_atom": -0.287, "energy_above_hull_meV_per_atom": 30, "cohesive_energy_eV_per_atom": 3.4, "band_gap_eV": 0.0, "states_at_fermi_level_per_eV_per_atom": 0.26, "unenhanced_sommerfeld_coefficient_mJ_per_K2_per_mol_of_atoms": 0.62, "density_g_per_cm3": 3.88, "volume_Å3_per_atom": 20.16, "magnetic_order": "none", "dimensions_of_bonding": 3, "is_polar": false, "nearest_neighbours_Å": {"Ag–Al": 2.64, "Al–Al": 2.69, "Ca–Al": 3.14}, "neighbours": {"Ca1": "12 Al at 3.30 Å, 4 Ag at 3.72 Å and 2 Ca at 3.86 Å", "Ca2": "12 Al at 3.14 to 3.74 Å, 4 Ag (2 at 3.22 and 2 at 3.31 Å) and 1 Ca at 3.86 Å", "Ag1": "4 Al at 2.77 Å, 4 Ag at 3.01 Å and 4 Ca at 3.31 Å [cuboctahedron]", "Ag2": "6 Al (2 at 2.64 and 4 at 2.76 Å), 2 Ag at 3.01 Å and 2 Ca at 3.22 Å", "Al1": "3 Al (2 at 2.69 and 1 at 2.75 Å), 3 Ag (2 at 2.76 and 1 at 2.77 Å) and 4 Ca (2 at 3.23, 1 at 3.30 and 1 at 3.59 Å) [1 more Al at 3.33 Å]", "Al2": "1 Ag at 2.64 Å, 4 Al (3 at 2.69 and 1 at 2.75 Å) and 4 Ca (2 at 3.14 and 2 at 3.30 Å)"}, "lowest_mixture_of_other_formulas": [{"formula": "Ca3Ag2Al7", "space_group": "R-3m", "share_of_atoms": 0.514, "formation_energy_eV_per_atom": -0.338, "structure_is_from": "the Materials Project"}, {"formula": "CaAg2Al3", "space_group": "P6/mmm", "share_of_atoms": 0.343, "formation_energy_eV_per_atom": -0.302, "structure_is_from": "Alexandria"}, {"formula": "Ca2AgAl7", "space_group": "P4mm", "share_of_atoms": 0.143, "formation_energy_eV_per_atom": -0.278, "structure_is_by_analogy": true}], "energy_above_that_mixture_meV_per_atom": 30}, "notes_on_the_results": {"notes": ["The relaxed crystal is itself among the listed phases, one from Alexandria.", "No moments survive from a start with parallel spins."]}, "run_times": {"relaxation_and_ground_state": ["The learned potential PET-MAD, first guess at the structure, which DFT may not use (14 atoms): 14 s on 4 vCPUs (AMD EPYC).", "r²SCAN single point, 2 runs (14 atoms): 9 s (135 k-points, light settings) and 18 s (45 k-points, spin-polarised) on 4 vCPUs (AMD EPYC).", "r²SCAN single point, 2 runs (14 atoms): 9 s (324 k-points) and 9 s (135 k-points, spin-polarised, light settings) on 16 vCPUs (AMD EPYC).", "r²SCAN relaxation (14 atoms, 135 k-points, 6 steps): 10 s on 16 vCPUs (AMD EPYC).", "r²SCAN single point with band energies (14 atoms, 160 k-points, bands at 135 k-points): 16 s on 16 vCPUs (AMD EPYC).", "Together these used 14 vCPU-minutes."]}}